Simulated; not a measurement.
{"formula": "RbLiSO4", "space_group": "P2_1/c", "property": "refractive index and optical absorption", "method": {"name": "r²SCAN by independent particles, moved to HSE06's gap, without excitons, local fields, phonons or spin–orbit coupling", "program": "dft", "known_error": "In our tests on 54 crystals with direct gaps over 1.2 eV, it missed the refractive index measured below the gap by 3% on average, while Abbe numbers were about a quarter too high, and absorption near the edge was often only half the measured."}, "notes": ["The onsets share the error of HSE06's gap. In our tests on 19 crystals other than halides to which it gave over 6 eV, HSE06 missed the measured gap, mostly an edge of absorption, by 0.65 eV on average, and was usually too narrow.", "The remaining notes are on the crystal's structure and ground state.", "The gap in r²SCAN is typically 20 to 30% too narrow, by our tests."], "values": {"refractive_index_at_long_wavelengths": 1.52, "electronic_permittivity": 2.3, "refractive_index_at_589_nm": 1.53, "birefringence_at_long_wavelengths": 0.005, "birefringence_at_589_nm": 0.005, "abbe_number": 86, "onset_of_direct_absorption_at_1_per_μm_eV": 8.42, "onset_above_band_gap_eV": 1.2, "onset_of_direct_absorption_at_10_per_μm_eV": 9.22, "direct_absorption_at_589_nm_per_μm": 0, "efficiency_of_an_ideal_solar_cell_0.5_μm_thick_by_direct_absorption_percent": 0.0}, "structure": {"cell": {"a": 9.087, "b": 5.285, "c": 17.506, "beta": 90.08}, "sites": [["Rb", "4e", 0.2303, 0.248, 0.2514], ["Rb", "4e", 0.2694, 0.2383, 0.0013], ["Li", "4e", 0.0867, 0.7439, 0.9085], ["Li", "4e", 0.413, 0.746, 0.6586], ["S", "4e", 0.0799, 0.7456, 0.6015], ["S", "4e", 0.4197, 0.7443, 0.8515], ["O", "4e", 0.044, 0.0816, 0.8741], ["O", "4e", 0.0568, 0.0049, 0.6317], ["O", "4e", 0.0869, 0.7463, 0.0173], ["O", "4e", 0.2192, 0.64, 0.6315], ["O", "4e", 0.2818, 0.6391, 0.8832], ["O", "4e", 0.4098, 0.7484, 0.7674], ["O", "4e", 0.4429, 0.0055, 0.8803], ["O", "4e", 0.4548, 0.0832, 0.6243]], "relaxed_in": "r²SCAN", "starting_structure": "a calculated one from the Materials Project"}, "ground_state": {"method": "r²SCAN", "program": "dft", "energy_above_hull_meV_per_atom": 0, "magnetic_order": "none"}, "notes_on_the_results": {"notes": ["Every transition is moved up by 1.11 eV, which makes the least direct gap 7.23 eV, as in HSE06. That is also its band gap, to within 0.02 eV.", "The transition across r²SCAN's least direct gap, at Γ, is forbidden or nearly so: its Kane energy 2|p|²/m is under 0.01 eV. The first transition at that point whose mean Kane energy is 1 eV or more lies 1.81 eV higher.", "Direct absorption that is under 1 per μm, but can still matter in a thick piece, begins at the least direct gap of 7.23 eV.", "Some polarisation reaches 1 per μm at 8.27 eV, and at 8.96 eV all of them do, a spread of 0.69 eV. The first polarisation lies along c and the last along b, 90° apart.", "Up to 14 eV, the mean ε₂, smoothed by 0.1 eV, has a peak of 2.7 at 11.8 eV."]}, "run_times": {"this_property": ["HSE06 single point with band energies (56 atoms, 6 k-points, bands at 7 k-points): 69 s on 32 vCPUs (Intel Xeon).", "r²SCAN single point with independent-particle optics (56 atoms, 24 k-points, 12-point k-mesh for the optics, 355 bands, k·p interpolation between the k-points): 66 s on 16 vCPUs (Intel Xeon).", "r²SCAN single point with independent-particle optics (56 atoms, 24 k-points, 1 k-point for the optics, 119 empty bands): 34 s on 16 vCPUs (Intel Xeon).", "Together these used 63 vCPU-minutes."]}}